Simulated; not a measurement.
{"layers_of": "F", "formula": "F", "series": "Only the coverage changes.", "face": "Cu(111)", "about": "Part of a network of reactions for the thermal atomic layer deposition of Cu on itself. The slab was cut from the crystal at rev-vdW-DF2's lattice (a = 3.608 Å), and is 6.2 Å thick, with its lowest 50% of atoms held. In rev-vdW-DF2's tests of this slab with Cl, CO and an adatom, a finer k-mesh than the energies' moved an energy of adsorption by up to 0.02 eV (1.4%), a wider cell (where the site was the same) by 0.03 eV (2.2%), and more held layers by 0.04 eV (3.0%), where the percentages are of those energies' mean size.", "method": "Plane-wave PAW DFT in our DFT code. rev-vdW-DF2 made the structures and vibrations, from starts that learned potentials proposed, and r²SCAN+rVV10, optB88-vdW and RPBE are single points on those structures. optB88-vdW is close kin to rev-vdW-DF2, so their agreement shows little. RPBE has no dispersion, so it binds large fragments too weakly, to the slab and to each other. A star marks what is adsorbed. Energies are electronic, with no zero-point energy unless they say so. PET-MAD ran with D3 dispersion. The slab is Cu64, with its lowest 32 atoms held, in a cell of 0.90 nm² by 20 Å, with a dipole correction. Its k-mesh is 2×2 shifted for structures and 4×4 shifted for energies, which are extrapolated from a Gaussian smearing of 0.2 eV. Each energy had a search for lower electronic states. rev-vdW-DF2's also tested for a magnet, and the other methods have spin only where it found one. Each layer is the lowest that was found with every copy whole and touching the slab, and with no atom of the slab over about 1.8 Å from its site. It has to repeat with the cell, so an order that doesn't fit is missed. Copies may not come within bonding distance, of about 1.25 single bonds, except by metal, Si or B atoms, or as bare P. Nothing here tests a layer against breaking up, or against a compound of the film.", "known_errors": ["Against 9 binding energies of H, O and small molecules on Ru, Rh and Ir, derived from measurements, the mean absolute error was 0.33 eV (29% of the mean size) in rev-vdW-DF2, 0.49 (43%) in r²SCAN+rVV10, 0.33 (29%) in optB88-vdW and 0.29 (25%) in RPBE. In rev-vdW-DF2, all of them were too strong. RPBE's error is mostly that of NH₃ and two alkanes, which it binds too weakly or not at all. In rev-vdW-DF2, 7 differences between them of over 0.2 eV (0.61 on average) were 25% off, and 100% had the right sign. So rev-vdW-DF2 missed our pass mark (0.2 eV and 25%, with differences under 50% off and 85% right in sign). Trends between faces are barely tested. No measured case had a halogen, a precursor or a large ligand, or was on Mo or a compound.", "Against the 7 densest layers seen in vacuum on Ru and Rh, the mean absolute error was 0.10 of a layer (17% of the mean size) in rev-vdW-DF2, 0.14 (23%) in r²SCAN+rVV10, 0.10 (17%) in optB88-vdW and 0.08 (14%) in RPBE. Ours end where one more molecule binds by under 30 kT, partly at assumed temperatures, and Cl's and Br's were 56% and 31% too dense in rev-vdW-DF2, though slow sticking may limit the measured ones. Against 2 measured falls of binding with coverage on Ru, the mean absolute error was 0.18 eV (41% of the mean size) in rev-vdW-DF2, 0.15 (34%) in r²SCAN+rVV10, 0.18 (40%) in optB88-vdW and 0.07 (16%) in RPBE. So rev-vdW-DF2 met our pass mark (20% in the layers, and 0.2 eV and 50% in the falls). No measured case was of a large ligand, or on Mo or a compound.", "For 42 random fragments and faces, a search twice as long from another seed differed by 0.010 eV a copy on average over 216 counts (4% of their mean change with coverage), and 0.24 at worst, where no atom of the slab had moved by over 0.8 Å. Where one had, it was 0.037 eV a copy on average over 69 counts (11% of their mean change with coverage), and 0.23 at worst.", "In 54 random cases with no spin in the narrower cells, VASP's r²SCAN+rVV10 gave the changes in a copy's mean energy with coverage within 0.011 eV of this program's on average (2.4% of their mean size), and 0.05 eV at worst."], "search": "At each count the learned potential PET-MAD began 64 to 80 relaxations, of ordered and random arrangements and of changes to the lowest. Another learned potential also ranked the lowest, with short anneals. DFT relaxed up to 4 of each count, and a lower one may exist.", "reaction": "½ F2(g) → F*", "how_to_read": "A further copy's energy is the mean for those added since the row before. Structures have z from the clean slab's highest atom. Only the last listed copy vibrates, with everything else still, and it needn't be a typical one.", "clean_face_in_rev-vdW-DF2": {"sides_Å": [[10.2, 0.0], [-5.1, 8.84]], "repeats_of_its_smallest_cell": 16, "work_function_eV": 5.02, "highest_atoms_Å": "Cu -0.03 1.49 -2.06; Cu -1.30 3.70 -2.06; Cu -2.58 5.91 -2.06; Cu -3.85 8.12 -2.06; Cu 2.52 1.49 -2.06; Cu 1.25 3.70 -2.06; Cu -0.03 5.91 -2.06; Cu -1.30 8.12 -2.06; Cu 5.08 1.49 -2.06; Cu 3.80 3.70 -2.06; Cu 2.52 5.91 -2.06; Cu 1.25 8.12 -2.06; Cu 7.63 1.49 -2.06; Cu 6.35 3.70 -2.06; Cu 5.07 5.91 -2.06; Cu 3.80 8.12 -2.06; Cu 1.24 0.75 0.00; Cu -0.03 2.96 0.00; Cu -1.31 5.17 0.00; Cu -2.58 7.38 0.00; Cu 3.80 0.75 0.00; Cu 2.52 2.96 0.00; Cu 1.24 5.17 0.00; Cu -0.03 7.38 0.00; Cu 6.35 0.75 0.00; Cu 5.07 2.96 0.00; Cu 3.80 5.17 0.00; Cu 2.52 7.38 0.00; Cu 8.90 0.75 0.00; Cu 7.62 2.96 0.00; Cu 6.35 5.17 0.00; Cu 5.07 7.38 0.00"}, "layers": [{"copies": 1, "per_nm²": 1.1, "each_further_copy_eV": {"rev-vdW-DF2": -2.89, "r²SCAN+rVV10": -3.27, "optB88-vdW": -2.93, "RPBE": -2.52, "range": "0.75 eV, 26% of their mean size (0.38 eV without RPBE)", "signs": "agree"}, "in_rev-vdW-DF2": {"copies_by_their_bonds": {"F to 3 Cu": 1}, "bonds_to_the_slab_Å": {"F–Cu": "2.08 to 2.10"}, "mean_bader_charge_e": -0.69, "work_function_eV": 5.22, "largest_move_of_a_slab_atom_Å": 0.08, "the_last_copy's_wavenumbers_cm-1": "152 159 308", "structure_Å": "F 2.54 0.01 1.43"}}, {"copies": 4, "per_nm²": 4.4, "each_further_copy_eV": {"rev-vdW-DF2": -2.86, "r²SCAN+rVV10": -3.22, "optB88-vdW": -2.91, "RPBE": -2.53, "range": "0.69 eV, 24% of their mean size (0.36 eV without RPBE)", "signs": "agree"}, "mean_of_all_copies_eV": {"rev-vdW-DF2": -2.87, "r²SCAN+rVV10": -3.23, "optB88-vdW": -2.92, "RPBE": -2.53}, "in_rev-vdW-DF2": {"copies_by_their_bonds": {"F to 3 Cu": 4}, "bonds_to_the_slab_Å": {"F–Cu": "2.06 to 2.11"}, "to_the_nearest_other_copy_Å": "3.83 to 3.92", "mean_bader_charge_e": -0.68, "work_function_eV": 5.89, "largest_move_of_a_slab_atom_Å": 0.09, "the_last_copy's_wavenumbers_cm-1": "156 158 321", "structure_Å": "F -2.54 8.81 1.43; F 1.32 6.63 1.42; F 5.08 5.91 1.45; F 6.37 2.20 1.42"}}, {"copies": 6, "per_nm²": 6.7, "each_further_copy_eV": {"rev-vdW-DF2": -2.76, "r²SCAN+rVV10": -3.13, "optB88-vdW": -2.82, "RPBE": -2.42, "range": "0.71 eV, 26% of their mean size (0.37 eV without RPBE)", "signs": "agree"}, "mean_of_all_copies_eV": {"rev-vdW-DF2": -2.83, "r²SCAN+rVV10": -3.2, "optB88-vdW": -2.88, "RPBE": -2.49}, "in_rev-vdW-DF2": {"copies_by_their_bonds": {"F to 3 Cu": 6}, "bonds_to_the_slab_Å": {"F–Cu": "2.01 to 2.19"}, "to_the_nearest_other_copy_Å": "2.89 to 3.70", "mean_bader_charge_e": -0.66, "work_function_eV": 6.41, "largest_move_of_a_slab_atom_Å": 0.08, "the_last_copy's_wavenumbers_cm-1": "139 152 336", "structure_Å": "F 4.94 4.34 1.43; F 1.28 8.09 1.44; F -2.37 4.33 1.42; F -0.15 -0.08 1.42; F -2.36 8.73 1.42; F 1.27 3.65 1.43"}}, {"copies": 8, "per_nm²": 8.9, "each_further_copy_eV": {"rev-vdW-DF2": -2.63, "r²SCAN+rVV10": -2.98, "optB88-vdW": -2.67, "RPBE": -2.26, "range": "0.72 eV, 27% of their mean size (0.35 eV without RPBE)", "signs": "agree"}, "mean_of_all_copies_eV": {"rev-vdW-DF2": -2.78, "r²SCAN+rVV10": -3.14, "optB88-vdW": -2.83, "RPBE": -2.44}, "in_rev-vdW-DF2": {"copies_by_their_bonds": {"F to 3 Cu": 8}, "bonds_to_the_slab_Å": {"F–Cu": "1.98 to 2.12"}, "to_the_nearest_other_copy_Å": "3.14", "mean_bader_charge_e": -0.65, "work_function_eV": 7.08, "largest_move_of_a_slab_atom_Å": 0.08, "the_last_copy's_wavenumbers_cm-1": "135 185 365", "structure_Å": "F 3.83 2.03 1.41; F 6.37 -0.54 1.45; F 8.93 2.03 1.41; F 6.37 3.88 1.45; F 1.27 -0.54 1.45; F -1.27 6.45 1.41; F 3.83 6.45 1.41; F 1.27 3.88 1.45"}}, {"copies": 10, "per_nm²": 11.1, "each_further_copy_eV": {"rev-vdW-DF2": -2.22, "r²SCAN+rVV10": -2.64, "optB88-vdW": -2.26, "RPBE": -1.72, "range": "0.92 eV, 42% of their mean size (0.42 eV without RPBE)", "signs": "agree"}, "mean_of_all_copies_eV": {"rev-vdW-DF2": -2.67, "r²SCAN+rVV10": -3.04, "optB88-vdW": -2.72, "RPBE": -2.29}, "in_rev-vdW-DF2": {"copies_by_their_bonds": {"F to 3 Cu": 10}, "bonds_to_the_slab_Å": {"F–Cu": "1.92 to 2.25"}, "to_the_nearest_other_copy_Å": "2.64 to 2.90", "mean_bader_charge_e": -0.63, "work_function_eV": 7.68, "largest_move_of_a_slab_atom_Å": 0.12, "the_last_copy's_wavenumbers_cm-1": "141 230 392", "structure_Å": "F 7.75 1.51 1.43; F 0.23 8.72 1.41; F 2.70 4.80 1.41; F -2.50 4.33 1.38; F 0.99 2.34 1.41; F -0.01 5.82 1.45; F -2.61 8.83 1.37; F 4.07 2.40 1.41; F 6.24 6.57 1.37; F 3.65 7.80 1.42"}}, {"copies": 12, "per_nm²": 13.3, "each_further_copy_eV": {"rev-vdW-DF2": -1.71, "r²SCAN+rVV10": -2.12, "optB88-vdW": -1.74, "RPBE": -1.17, "range": "0.95 eV, 56% of their mean size (0.41 eV without RPBE)", "signs": "agree"}, "mean_of_all_copies_eV": {"rev-vdW-DF2": -2.51, "r²SCAN+rVV10": -2.89, "optB88-vdW": -2.55, "RPBE": -2.11}, "in_rev-vdW-DF2": {"copies_by_their_bonds": {"F to 3 Cu": 12}, "bonds_to_the_slab_Å": {"F–Cu": "1.90 to 2.16"}, "to_the_nearest_other_copy_Å": "2.49 to 2.72", "mean_bader_charge_e": -0.62, "work_function_eV": 8.25, "largest_move_of_a_slab_atom_Å": 0.11, "the_last_copy's_wavenumbers_cm-1": "256 309 375", "structure_Å": "F 3.85 6.50 1.36; F -1.34 8.03 1.41; F 3.71 3.79 1.41; F 5.08 1.42 1.41; F -3.60 6.48 1.37; F 8.84 2.27 1.36; F 6.53 3.77 1.42; F 1.47 2.23 1.38; F -4.97 8.82 1.35; F -0.26 4.58 1.35; F 2.41 8.90 1.36; F 1.18 6.60 1.35"}}, {"copies": 14, "per_nm²": 15.5, "each_further_copy_eV": {"rev-vdW-DF2": -0.98, "r²SCAN+rVV10": -1.42, "optB88-vdW": -1.0, "RPBE": -0.34, "range": "1.08 eV, 116% of their mean size (0.44 eV without RPBE)", "signs": "agree"}, "mean_of_all_copies_eV": {"rev-vdW-DF2": -2.29, "r²SCAN+rVV10": -2.68, "optB88-vdW": -2.33, "RPBE": -1.85}, "in_rev-vdW-DF2": {"copies_by_their_bonds": {"F to 3 Cu": 14}, "bonds_to_the_slab_Å": {"F–Cu": "1.92 to 2.08"}, "to_the_nearest_other_copy_Å": "2.46 to 2.72", "mean_bader_charge_e": -0.6, "work_function_eV": 8.75, "largest_move_of_a_slab_atom_Å": 0.09, "the_last_copy's_wavenumbers_cm-1": "284 348 380", "structure_Å": "F 1.25 2.00 1.36; F -0.03 4.42 1.31; F 6.35 2.22 1.36; F -2.61 4.51 1.33; F -3.83 8.10 1.39; F 3.99 6.75 1.36; F 2.54 4.42 1.31; F 5.12 4.52 1.34; F 3.75 2.14 1.34; F -1.47 6.74 1.35; F 4.99 0.01 1.33; F 1.26 6.65 1.31; F 2.62 8.85 1.33; F -1.25 2.15 1.33"}}, {"copies": 16, "per_nm²": 17.7, "each_further_copy_eV": {"rev-vdW-DF2": -0.62, "r²SCAN+rVV10": -1.04, "optB88-vdW": -0.63, "RPBE": 0.03, "range": "1.07 eV, 184% of their mean size (0.42 eV without RPBE)", "signs": "too near zero to tell"}, "mean_of_all_copies_eV": {"rev-vdW-DF2": -2.08, "r²SCAN+rVV10": -2.48, "optB88-vdW": -2.12, "RPBE": -1.62}, "in_rev-vdW-DF2": {"copies_by_their_bonds": {"F to 3 Cu": 16}, "bonds_to_the_slab_Å": {"F–Cu": "1.99"}, "to_the_nearest_other_copy_Å": "2.55", "mean_bader_charge_e": -0.59, "work_function_eV": 9.17, "largest_move_of_a_slab_atom_Å": 0.04, "the_last_copy's_wavenumbers_cm-1": "335 337 381", "structure_Å": "F -2.56 4.43 1.31; F 5.10 4.43 1.31; F -1.28 2.22 1.31; F 5.10 0.01 1.31; F 7.65 0.01 1.31; F 2.55 0.01 1.31; F -3.83 6.64 1.31; F 0.00 4.43 1.31; F 2.55 4.43 1.31; F 0.00 0.01 1.31; F 3.82 6.64 1.31; F 1.27 2.22 1.31; F 1.27 6.64 1.31; F -1.28 6.64 1.31; F 6.37 2.22 1.31; F 3.82 2.22 1.31"}}], "denser_layers": "With 17 copies PET-MAD's relaxations left no such layer: two copies came within bonding distance (32 starts). DFT didn't try that count. So the last row is where the search ended, and a real layer may saturate before or after it.", "whether_the_methods_agree_on_further_copies": {"margin_eV": 0.05, "on_each_member's_sign": {"agree": 7, "disagree": 0, "too_close_to_tell": 1}, "on_each_pair's_order": {"agree": 27, "disagree": 0, "too_close_to_tell": 1}}, "at_equilibrium": {"about": "Which of these counts, or none, has the lowest free energy under 10 Pa of F2 as an ideal gas. Every copy is given the last one's harmonic vibrations, or the nearest row's where that copy isn't bound as most are, with modes under 50 cm⁻¹ raised to that. The entropy of their arrangement is left out, so it's rough, and it says nothing of how fast the layer forms, or of whether it reacts instead.", "°C": [200, 300, 400], "copies": {"rev-vdW-DF2": [14, 14, 14], "r²SCAN+rVV10": ["16 or more", "16 or more", "16 or more"], "optB88-vdW": [14, 14, 14], "RPBE": [12, 12, 12]}, "the_next_lowest_in_rev-vdW-DF2": ["16, at +0.09 eV a cell", "12, at +0.32 eV a cell", "12, at +0.05 eV a cell"]}, "run_times": ["a search for a fragment's layers with the learned potential PET-MAD (84 atoms): 1,840 s on 16 vCPUs (Intel Xeon).", "anneals by molecular dynamics, and relaxations with a learned potential, and not DFT, 8 runs (65 to 80 atoms): 93 to 163 s each on one shared H100.", "relaxations with a learned potential, and not DFT, 8 runs (65 to 80 atoms): 1 to 2 s each on one shared H100.", "rev-vdW-DF2 relaxation of a slab in our DFT code, 29 runs (64 to 80 atoms): 26 to 111 s each on 16 vCPUs (AMD EPYC, Intel Xeon).", "rev-vdW-DF2 single point on a slab in our DFT code, with a search for lower electronic states, 10 runs (64 to 80 atoms): 17 to 949 s each on 16 vCPUs (AMD EPYC, Intel Xeon).", "r²SCAN+rVV10 single point on a slab in our DFT code, with a search for lower electronic states, 9 runs (64 to 80 atoms): 128 to 637 s each on 16 vCPUs (AMD EPYC, Intel Xeon).", "optB88-vdW single point on a slab in our DFT code, with a search for lower electronic states, 9 runs (64 to 80 atoms): 35 to 132 s each on 16 vCPUs (AMD EPYC, Intel Xeon).", "RPBE single point on a slab in our DFT code, with a search for lower electronic states, 9 runs (64 to 80 atoms): 31 to 146 s each on 16 vCPUs (AMD EPYC, Intel Xeon).", "rev-vdW-DF2 force constants of an adsorbate by finite differences in our DFT code, 8 runs (65 to 80 atoms): 65 to 254 s each on 16 vCPUs (AMD EPYC, Intel Xeon)."]}